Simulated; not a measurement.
{"formula": "ZnTe5", "space_group": "Cmmm", "property": "band gap", "method": {"name": "HSE06, without phonons or spin–orbit coupling, but for the values that name the coupling", "program": "dft", "known_error": "In our tests HSE06 closed several narrow gaps, of up to 0.3 eV, and an optical one of 0.75 eV. A zero can also be false where the real crystal has a lower symmetry."}, "notes": ["The calculation keeps the crystal's symmetry, so it could miss a gap that needs orbitals or charges to order, or atoms to pair."], "values": {"band_gap_eV": 0.0, "band_gap_with_spin_orbit_eV": 0.0}, "structure": {"cell": {"a": 4.136, "b": 14.205, "c": 6.08}, "sites": [["Zn", "2a", 0, 0, 0], ["Te", "2d", 0, 0, 0.5], ["Te", "4i", 0, 0.3635, 0], ["Te", "4j", 0, 0.3463, 0.5]], "relaxed_in": "r²SCAN+rVV10", "starting_structure": "a calculated one from the Alexandria database"}, "ground_state": {"method": "r²SCAN+rVV10", "program": "dft", "energy_above_hull_meV_per_atom": 131, "band_gap_eV": 0.0, "band_gap_with_spin_orbit_eV": 0.0, "magnetic_order": "none"}, "notes_on_the_results": {"notes": ["When HSE06 is made self-consistent with spin–orbit coupling, there is still no gap."]}, "run_times": {"this_property": ["HSE06 single point with band energies (6 atoms, 135 k-points, bands at 12 k-points): 31 s on 16 vCPUs (AMD EPYC).", "r²SCAN+SOC single point with band energies (6 atoms, 162 k-points, with a search for the band edges over many further k-points): 17 s on 16 vCPUs (AMD EPYC).", "HSE06+SOC single point with band energies (6 atoms, 135 k-points, bands at 4 k-points): 2.2 min on 32 vCPUs (AMD EPYC).", "r²SCAN single point, 2 runs (6 atoms): 7 s (48 k-points) and 21 s (480 k-points) on 4 vCPUs (AMD EPYC).", "r²SCAN single point with band energies (6 atoms, 320 k-points, bands at 244 k-points): 8 s on 16 vCPUs (AMD EPYC).", "Together these used 88 vCPU-minutes."]}}